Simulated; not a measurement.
{"material": "amorphous SiO₂/largely crystalline HfO₂ with an oxide layer of 75% Po and 25% In", "family": "dipole layers between amorphous silica and largely crystalline hafnia", "design": {"dopant": "Po", "codopant": "In", "share": 25}, "added_cations_1e14_per_cm2": {"In": 1.81, "Po": 5.44}, "method": "Learned potentials made this structure. NEP89 quenched the two films, and PET-MAD relaxed them, and then, with every mass set to 25 u, melted the middle of the stack at 5000 K, held it at 3200 K for 4.5 ps, cooled it to 1400 K in 9 ps and then to 100 K, and relaxed it. r²SCAN at 500 eV (PAW, Γ point, dipole correction) then relaxed it for up to 12 steps, towards 0.12 eV/Å. Atoms tagged 0 stayed where the potentials put them, and those tagged 2 moved as one body. The undoped stacks' and crystalline oxides' values were calculated beforehand in the DFT code, with the same PAW files. A threshold shift is the vacuum step of a blank, which is the same stack with a layer of HfO₂, less this stack's.", "check_against_measurements": "This method missed its check: for six elements, differences between mean shifts were 0.32 V off, where 0.25 was allowed and predicting no change gives 0.44. That supports a large change's direction, and not its size. The other quantities are unchecked. No measured shift was compared for In. No measured shift was compared for Po.", "limits": "There is no silicon channel, gate metal or fixed charge, and the layer was put at the interface by hand. The potentials have no explicit long-range electrostatics. PET-MAD's energies favour large dipoles more than r²SCAN's do, so it probably exaggerates differences between layers. The slab's free faces can set its gap. The melt's height is fixed by an assumed volume for each oxide, which the added thickness mostly repeats.", "note": "This is one small glass. Its step scatters from glass to glass by 0.6 to 1.2 V, depending on the layer, so only the mean of many is a prediction. A state's shares are as the DFT code divides it among the atoms, and another division would give other shares.", "zero_of_the_shifts": "The blank only adds HfO₂ to HfO₂, which should shift nothing, yet its vacuum step lies 0.26 ± 0.05 V from that of the stack with no layer, for an unknown cause. So the zero of these shifts is unsure by about that much, and those from the blank were mostly more negative than the measured ones.", "threshold_shift_of_all_cells_V": {"mean": -0.716, "standard_error": 0.068, "cells": 125, "mean_from_the_stack_with_no_layer": -0.455}, "r2SCAN": {"vacuum_step_hafnia_less_silica_eV": -2.476, "slab_gap_eV": 1.559, "highest_filled_state_shares": {"O": 0.94, "Si": 0.06, "Hf": 0.0, "In": 0.0, "Po": 0.0}, "lowest_empty_state_shares": {"O": 0.45, "Si": 0.0, "Hf": 0.03, "In": 0.0, "Po": 0.52}, "threshold_shift_V": 1.186, "largest_force_left_eV_per_angstrom": 0.573, "dopants": {"In": {"effective_coordination_number": 4.73, "oxygen_bond_angstrom": 2.146, "share_of_its_oxygens_on_Si": 0.2, "share_of_its_oxygens_on_Hf": 0.3}, "Po": {"effective_coordination_number": 3.44, "oxygen_bond_angstrom": 2.061, "share_of_its_oxygens_on_Si": 0.22, "share_of_its_oxygens_on_Hf": 0.5}}, "Si_O_Si_bridges": 44, "oxygens_on_one_Si": 8, "O_O_bonds": 0}, "structure_from_the_learned_potentials": {"cell_angstrom": [10.5, 10.5, 30.0], "elements": "O Si O Si O O O Si Si Si Si O O O O O O O Si O O O O O O O O Si Si O O O Si Si Si Si O O O O O Si O Si Si O O Si O O O Si Si Si O O Si O O O O O O O O O O Si Si O O Si O O O Hf Hf O O O O Hf Hf O O Hf O O O Hf Hf O Hf O O O O O O Hf Hf Hf O Hf Hf O O O O O O O O O Hf Hf Hf O O O O Hf Hf O O O Hf O O Hf O Hf Hf O Hf O O O O Hf O O O O In O Po O Po O In O O O O Po O Po O O Po O O Po O O O", "tags": "00011100100010000111001100100010110000110000111000011111110011111011111012211122112222122111112111222211121111111112222122222211112121212212222211111111111111111111111", "positions_angstrom": [[5.39, 8.342, 6.055], [2.246, 3.444, 6.139], [2.34, 6.485, 8.123], [2.297, 8.705, 11.819], [9.042, 5.506, 10.5], [9.044, 4.209, 16.791], [1.194, 2.421, 5.421], [0.856, 8.887, 6.637], [7.823, 4.485, 10.275], [4.861, 2.137, 6.753], [2.404, 6.354, 6.494], [0.125, 1.775, 7.746], [10.07, 9.69, 10.305], [1.341, 10.381, 6.2], [5.27, 7.155, 8.37], [6.27, 3.005, 6.765], [5.158, 4.375, 8.614], [2.924, 3.653, 10.072], [0.531, 0.436, 10.803], [6.219, 7.89, 13.18], [3.773, 2.955, 5.846], [7.704, 4.504, 8.649], [7.726, 1.616, 12.976], [2.71, 2.534, 12.442], [3.962, 6.274, 6.125], [1.108, 8.76, 8.235], [2.491, 8.191, 10.308], [6.443, 4.4, 7.618], [5.823, 9.786, 6.668], [7.312, 9.922, 6.08], [7.837, 0.377, 10.66], [1.628, 7.661, 5.899], [7.169, 8.316, 14.485], [5.463, 4.154, 11.878], [0.986, 2.712, 8.726], [5.941, 8.342, 9.226], [6.418, 5.698, 6.626], [5.719, 9.681, 8.297], [10.056, 1.344, 11.775], [1.392, 7.75, 12.788], [4.353, 1.982, 8.304], [0.433, 1.247, 6.243], [5.031, 0.62, 6.195], [8.786, 10.09, 6.632], [8.446, 1.6, 11.54], [5.302, 8.491, 10.703], [3.686, 8.779, 12.652], [1.553, 7.498, 9.136], [9.752, 8.802, 6.369], [9.444, 0.815, 5.78], [1.853, 4.984, 5.804], [2.698, 3.938, 11.696], [10.181, 5.497, 9.258], [5.27, 8.872, 12.273], [1.358, 4.738, 12.137], [1.664, 10.232, 11.755], [6.79, 0.511, 13.692], [5.246, 2.916, 10.802], [0.121, 3.906, 9.373], [8.699, 10.322, 8.248], [7.582, 8.407, 9.592], [6.581, 5.086, 11.142], [8.352, 7.226, 14.703], [10.043, 6.144, 7.863], [1.278, 1.508, 9.851], [2.088, 3.343, 7.738], [0.665, 6.549, 10.126], [8.526, 9.743, 9.709], [4.372, 3.192, 9.419], [8.19, 3.014, 10.827], [5.979, 3.776, 13.37], [5.295, 6.881, 6.768], [6.193, 8.469, 15.767], [7.749, 0.368, 24.575], [7.421, 9.118, 22.761], [4.782, 5.606, 20.486], [5.482, 7.215, 17.1], [0.908, 7.377, 20.912], [10.19, 0.373, 24.524], [4.892, 9.125, 22.565], [1.106, 9.01, 18.886], [1.944, 3.75, 19.255], [1.059, 3.868, 23.05], [2.498, 3.867, 24.577], [4.94, 7.373, 24.523], [8.895, 5.619, 24.15], [0.621, 2.088, 18.935], [7.749, 3.868, 24.579], [2.172, 2.118, 22.762], [9.743, 1.845, 20.416], [7.591, 7.084, 19.315], [3.688, 3.431, 15.481], [7.326, 4.035, 18.309], [5.769, 0.428, 20.841], [2.499, 0.368, 24.576], [0.257, 2.731, 14.688], [8.406, 5.222, 19.628], [0.913, 0.335, 20.886], [7.421, 2.12, 22.763], [3.644, 5.618, 24.151], [3.644, 9.117, 24.15], [6.309, 3.87, 23.052], [9.316, 7.79, 18.532], [10.105, 5.764, 20.544], [10.041, 8.946, 20.3], [2.171, 9.118, 22.762], [3.179, 5.116, 18.034], [6.143, 7.288, 20.961], [8.802, 7.443, 20.928], [0.552, 3.836, 20.892], [3.473, 4.098, 20.547], [6.066, 3.906, 20.95], [5.884, 5.686, 18.797], [5.78, 2.692, 18.596], [4.941, 2.29, 20.34], [1.058, 0.369, 23.051], [8.895, 2.119, 24.152], [10.19, 3.874, 24.52], [10.144, 2.126, 22.566], [0.874, 10.222, 14.466], [7.75, 7.368, 24.576], [1.059, 7.369, 23.048], [8.894, 9.118, 24.151], [2.499, 7.367, 24.574], [10.143, 9.128, 22.565], [10.143, 5.627, 22.565], [5.063, 9.056, 20.322], [0.988, 5.59, 19.131], [8.928, 0.08, 20.19], [2.116, 7.273, 18.777], [2.171, 5.617, 22.762], [1.965, 0.383, 19.118], [6.309, 7.369, 23.05], [1.112, 6.825, 16.871], [6.308, 0.368, 23.05], [6.146, 8.457, 18.674], [7.422, 5.618, 22.764], [10.19, 7.374, 24.521], [3.67, 7.268, 20.117], [3.644, 2.118, 24.152], [4.894, 2.124, 22.568], [4.939, 3.873, 24.523], [4.94, 0.37, 24.522], [4.893, 5.627, 22.567], [1.637, 1.513, 13.738], [3.198, 2.011, 19.286], [6.833, 4.877, 14.919], [7.775, 9.791, 14.143], [2.294, 9.655, 15.726], [6.465, 3.451, 16.345], [9.537, 6.58, 16.449], [3.568, 7.651, 17.305], [0.264, 5.75, 14.677], [7.543, 6.212, 17.189], [8.477, 2.678, 19.182], [0.079, 6.195, 12.736], [3.635, 9.876, 19.317], [4.786, 2.009, 16.309], [4.01, 4.863, 12.064], [5.707, 10.396, 12.643], [2.471, 5.238, 16.119], [5.201, 5.861, 15.53], [3.357, 0.724, 14.961], [10.224, 2.525, 16.6], [1.658, 0.505, 17.093], [6.132, 1.192, 14.988], [1.356, 3.706, 17.097]]}, "structure_after_r2SCAN": {"cell_angstrom": [10.5, 10.5, 30.0], "elements": "O Si O Si O O O Si Si Si Si O O O O O O O Si O O O O O O O O Si Si O O O Si Si Si Si O O O O O Si O Si Si O O Si O O O Si Si Si O O Si O O O O O O O O O O Si Si O O Si O O O Hf Hf O O O O Hf Hf O O Hf O O O Hf Hf O Hf O O O O O O Hf Hf Hf O Hf Hf O O O O O O O O O Hf Hf Hf O O O O Hf Hf O O O Hf O O Hf O Hf Hf O Hf O O O O Hf O O O O In O Po O Po O In O O O O Po O Po O O Po O O Po O O O", "tags": "00011100100010000111001100100010110000110000111000011111110011111011111012211122112222122111112111222211121111111112222122222211112121212212222211111111111111111111111", "positions_angstrom": [[5.39, 8.342, 6.055], [2.246, 3.444, 6.139], [2.34, 6.485, 8.123], [2.26, 8.697, 11.794], [9.042, 5.46, 10.505], [8.588, 3.39, 16.489], [1.194, 2.421, 5.421], [0.856, 8.887, 6.637], [7.809, 4.443, 10.275], [4.861, 2.137, 6.753], [2.404, 6.354, 6.494], [0.125, 1.775, 7.746], [10.076, 9.679, 10.306], [1.341, 10.381, 6.2], [5.27, 7.155, 8.37], [6.27, 3.005, 6.765], [5.158, 4.375, 8.614], [2.905, 3.696, 10.015], [0.533, 0.444, 10.8], [6.159, 7.856, 13.08], [3.773, 2.955, 5.846], [7.704, 4.504, 8.649], [7.749, 1.536, 12.998], [2.727, 2.545, 12.328], [3.962, 6.274, 6.125], [1.108, 8.76, 8.235], [2.491, 8.153, 10.308], [6.443, 4.4, 7.618], [5.823, 9.786, 6.668], [7.312, 9.922, 6.08], [7.824, 0.341, 10.664], [1.628, 7.661, 5.899], [7.038, 8.216, 14.429], [5.421, 4.097, 11.842], [0.986, 2.712, 8.726], [5.941, 8.342, 9.226], [6.418, 5.698, 6.626], [5.719, 9.681, 8.297], [10.043, 1.338, 11.742], [1.309, 7.775, 12.771], [4.353, 1.982, 8.304], [0.433, 1.247, 6.243], [5.031, 0.62, 6.195], [8.786, 10.09, 6.632], [8.443, 1.56, 11.539], [5.238, 8.501, 10.662], [3.639, 8.725, 12.652], [1.553, 7.498, 9.136], [9.752, 8.802, 6.369], [9.444, 0.815, 5.78], [1.853, 4.984, 5.804], [2.688, 3.97, 11.632], [10.164, 5.484, 9.223], [5.21, 8.86, 12.222], [1.372, 4.786, 12.126], [1.685, 10.229, 11.719], [6.737, 0.465, 13.661], [5.213, 2.881, 10.758], [0.121, 3.906, 9.373], [8.699, 10.322, 8.248], [7.575, 8.396, 9.613], [6.587, 5.029, 11.175], [8.284, 7.192, 14.544], [10.007, 6.15, 7.849], [1.287, 1.51, 9.844], [2.088, 3.343, 7.738], [0.639, 6.547, 10.109], [8.532, 9.73, 9.704], [4.35, 3.197, 9.39], [8.163, 2.97, 10.829], [5.844, 3.611, 13.32], [5.295, 6.881, 6.768], [6.02, 8.171, 15.686], [7.656, -0.133, 24.349], [7.328, 8.617, 22.536], [4.723, 5.127, 20.259], [5.207, 6.873, 16.931], [0.802, 6.908, 20.677], [10.097, -0.128, 24.298], [4.8, 8.624, 22.34], [0.975, 8.578, 18.656], [1.815, 3.295, 18.998], [0.966, 3.367, 22.824], [2.405, 3.366, 24.351], [4.846, 6.872, 24.298], [8.802, 5.118, 23.924], [0.518, 1.573, 18.68], [7.656, 3.367, 24.353], [2.079, 1.617, 22.537], [9.673, 1.354, 20.224], [7.484, 6.65, 19.023], [3.17, 2.8, 15.278], [7.209, 3.492, 18.125], [5.741, -0.053, 20.655], [2.406, -0.134, 24.351], [0.25, 2.645, 14.533], [8.366, 4.813, 19.252], [0.794, -0.152, 20.672], [7.328, 1.619, 22.537], [3.551, 5.117, 23.926], [3.552, 8.616, 23.924], [6.216, 3.369, 22.826], [9.092, 7.575, 18.182], [9.999, 5.274, 20.328], [9.944, 8.524, 20.082], [2.078, 8.617, 22.536], [2.991, 4.754, 17.66], [6.082, 6.779, 20.732], [8.728, 6.963, 20.606], [0.464, 3.333, 20.648], [3.381, 3.65, 20.241], [5.977, 3.403, 20.679], [5.785, 5.252, 18.524], [5.754, 2.046, 18.392], [4.837, 1.776, 20.108], [0.965, -0.132, 22.825], [8.802, 1.618, 23.926], [10.097, 3.373, 24.295], [10.051, 1.624, 22.34], [0.863, 10.311, 14.412], [7.657, 6.867, 24.35], [0.966, 6.868, 22.823], [8.801, 8.617, 23.925], [2.406, 6.866, 24.349], [10.05, 8.627, 22.339], [10.05, 5.126, 22.339], [5.007, 8.591, 20.174], [0.886, 5.15, 18.94], [8.795, -0.388, 20.038], [2.006, 6.846, 18.581], [2.078, 5.116, 22.536], [1.886, -0.073, 18.9], [6.216, 6.868, 22.825], [0.975, 6.429, 16.702], [6.215, -0.133, 22.824], [6.016, 8.033, 18.486], [7.329, 5.117, 22.538], [10.097, 6.872, 24.295], [3.604, 6.765, 19.854], [3.551, 1.616, 23.926], [4.801, 1.623, 22.342], [4.846, 3.372, 24.297], [4.847, -0.131, 24.297], [4.8, 5.126, 22.341], [1.933, 1.551, 13.853], [3.118, 1.592, 18.952], [6.63, 4.658, 14.903], [7.623, 9.724, 14.232], [2.272, 9.276, 15.342], [5.931, 3.357, 16.307], [9.391, 6.601, 16.241], [3.381, 7.518, 17.144], [0.046, 5.62, 14.488], [7.455, 5.838, 16.863], [8.385, 2.237, 19.087], [0.011, 6.2, 12.551], [3.498, 9.483, 19.426], [4.575, 1.651, 16.203], [4.005, 4.888, 11.993], [5.676, 10.372, 12.588], [2.049, 4.779, 15.822], [4.934, 5.621, 15.318], [3.542, 0.217, 14.729], [10.056, 2.032, 16.279], [1.967, -0.021, 16.874], [6.083, 1.176, 14.944], [0.979, 3.376, 16.956]]}, "run_times": ["melt and quench of 2 cells with the learned potential PET-MAD, 64 runs (167 atoms): 2,156 to 4,934 s each on 4 vCPUs (AMD EPYC, Intel Xeon).", "r²SCAN relaxation, 125 runs (167 atoms): 555 to 2,486 s each on 16 vCPUs (AMD EPYC, Intel Xeon).", "HSE06 single point, 4 runs (167 atoms): 668 to 1,699 s each on 16 vCPUs (AMD EPYC, Intel Xeon)."]}